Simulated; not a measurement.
{"fragment": "CH2NCH2", "formula": "C2H4N", "face": "CoAl(110)", "about": "Part of a network of reactions for the thermal atomic layer deposition of CoAl on itself. The slab was cut from the crystal at rev-vdW-DF2's lattice (a = 2.839 Å), and is 6.2 Å thick, with its lowest 50% of atoms held and Al and Co outermost. It's the face that NiAl and RhAl have lowest in rev-vdW-DF2, and its surface energy is 5% above that of CoAl's own lowest, (210), at the middle of the film's range of chemical potentials. In rev-vdW-DF2's tests of this slab with Cl, CO and an adatom, a finer k-mesh than the energies' moved an energy of adsorption by up to 0.02 eV (0.8%), a wider cell (where the site was the same) by 0.006 eV (0.3%), and more held layers by 0.04 eV (1.9%), where the percentages are of those energies' mean size. The clean slab has no moment in rev-vdW-DF2, but r²SCAN+rVV10 has a magnetic state that is 41 meV an atom lower, which isn't used.", "method": "Plane-wave PAW DFT. rev-vdW-DF2 made the structures and vibrations, from starts that learned potentials proposed, and r²SCAN+rVV10, optB88-vdW and RPBE are single points on those structures. optB88-vdW is close kin to rev-vdW-DF2, so their agreement shows little, and RPBE has no dispersion, so it binds large fragments too weakly. A star marks what is adsorbed. Each fragment is alone in its cell on a clean face, where a film that grows is crowded and rough. Energies are electronic, with no zero-point energy unless they say so. The slab is Al32Co32, with its lowest 32 atoms held, in a cell of 0.91 nm² by 22.5 Å, with a dipole correction. Its k-mesh is 2×2 shifted for structures and 3×3 shifted for energies, which are extrapolated from a Gaussian smearing of 0.2 eV. Each energy had a search for lower electronic states. rev-vdW-DF2's also tested for a magnet, and the other methods have spin only where it found one. Free molecules and solids were relaxed in rev-vdW-DF2 too, in cells and meshes of their own, and each method has one cutoff for them and the slab. Atoms count as bonded within 1.22 times the sum of their covalent radii plus 0.1 Å, and hollows of different stacking aren't told apart. Wavenumbers are with the slab held still, so by the reduced mass the stretch of a bond to one of its atoms is too low, by up to about half where that atom is much the lighter.", "search": "The learned potential PET-MAD relaxed 112 starts, which were made by docking it at random sites. It then tried 64 changes to the lowest. Another learned potential relaxed 144 more starts. DFT relaxed 5 of the proposed structures.", "known_errors": ["Against 9 binding energies of H, O and small molecules on Ru, Rh and Ir, derived from measurements, the mean absolute error was 0.33 eV (29% of the mean size) in rev-vdW-DF2, 0.49 (43%) in r²SCAN+rVV10, 0.33 (29%) in optB88-vdW and 0.29 (25%) in RPBE. In rev-vdW-DF2, all of them were too strong. RPBE's error is mostly that of NH₃ and two alkanes, which it binds too weakly or not at all. In rev-vdW-DF2, 7 differences between them of over 0.2 eV (0.61 on average) were 25% off, and 100% had the right sign. So rev-vdW-DF2 missed our pass mark (0.2 eV and 25%, with differences under 50% off and 85% right in sign). Trends between faces are barely tested. No measured case had a halogen, a precursor or a large ligand, or was on Mo or a compound.", "A random 75 early fragments were searched again, about three times as hard and from another seed. In rev-vdW-DF2 that found a state over 0.1 eV lower (3% of a mean formation energy) in 6 of them, by at most 0.8 eV. The larger ones among them had had about 50 to 65 starts on PET-MAD, where later ones have 112."], "first_starts_that_became_something_else_on_PET-MAD": {"cyclo[CH2CH2N]*": 2, "CH2CH2N*": 1}, "formation_energy_eV": {"reaction": "2 CH4(g) + NH3(g) → CH2NCH2* + 3.5 H2(g)", "rev-vdW-DF2": 1.78, "r²SCAN+rVV10": 1.99, "optB88-vdW": 1.79, "RPBE": 3.01, "range": "1.23 eV, 57% of their mean size (0.21 eV without RPBE)", "signs": "agree"}, "in_rev-vdW-DF2": {"bonded": "C to 1 Co (×2); N to 1 Al and 1 Co", "bonds_to_the_slab_Å": {"C1–Co(s)": [2.02], "N4–Al(s)": [1.97], "N4–Co(s)": [2.09], "C5–Co(s)": [1.99]}, "own_bonds_Å": {"C1–H2": 1.09, "C1–H3": 1.1, "C1–N4": 1.38, "N4–C5": 1.44, "C5–H6": 1.1, "C5–H7": 1.1}, "bader_charge_e": -0.84, "bader_charges_e": {"C1": 0.26, "H2": 0.03, "H3": 0.04, "N4": -1.31, "C5": 0.14, "H6": 0.01, "H7": -0.0}, "work_function_eV": {"clean": 5.0, "with_it": 4.48}, "d_band_centre_of_the_bonded_atoms_when_clean_eV": -0.72, "largest_move_of_a_slab_atom_Å": 0.18, "wavenumbers_cm-1": "125 180 187 342 415 455 550 656 700 887 904 1039 1073 1184 1242 1415 1443 2919 2971 2981 3049", "poses_and_their_eV_above_it_on_the_structures_mesh": [["C to 1 Co (×2); N to 1 Al and 1 Co", 0.0], ["C to 1 Co; N to 1 Al and 1 Co; C to 1 Al and 1 Co", 0.36], ["C to 2 Co; H to 1 Co; N to 1 Al and 1 Co; C to 1 Al", 0.55]], "structure_Å": "C1 0.00 0.00 1.95; H2 1.03 0.21 2.25; H3 -0.76 0.44 2.61; N4 -0.25 -1.29 1.51; C5 -1.51 -1.93 1.79; H6 -1.34 -2.88 2.32; H7 -2.18 -1.29 2.39; Co(s) -0.32 0.11 -0.03; Al(s) 0.68 -2.26 0.08; Co(s) -1.97 -2.17 -0.13"}, "run_times": ["a search for a fragment's poses with the learned potential PET-MAD (71 atoms): 362 s on 16 vCPUs (Intel Xeon).", "relaxations with a learned potential, and not DFT (71 atoms): 22 s on one shared H100.", "rev-vdW-DF2 relaxation of a slab, 6 runs (64 to 71 atoms): 17 to 194 s each on 16 vCPUs (AMD EPYC, Intel Xeon).", "rev-vdW-DF2 single point on a slab, with a search for lower electronic states, 3 runs (64 to 71 atoms): 11 to 325 s each on 16 vCPUs (AMD EPYC).", "r²SCAN+rVV10 single point on a slab, with a search for lower electronic states, 2 runs (64 to 71 atoms): 62 to 256 s each on 16 vCPUs (AMD EPYC, Intel Xeon).", "optB88-vdW single point on a slab, with a search for lower electronic states, 2 runs (64 to 71 atoms): 23 to 88 s each on 16 vCPUs (AMD EPYC, Intel Xeon).", "RPBE single point on a slab, with a search for lower electronic states, 2 runs (64 to 71 atoms): 15 to 40 s each on 16 vCPUs (AMD EPYC, Intel Xeon).", "rev-vdW-DF2 force constants of an adsorbate by finite differences in the DFT code, 2 runs (71 atoms): 206 to 228 s each on 16 vCPUs (AMD EPYC)."]}